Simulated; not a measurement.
{"formula": "K3LiZn2F9", "space_group": "P-3m1", "property": "Bader charges", "method": {"name": "r²SCAN, with Bader's analysis of the density", "program": "our DFT code", "known_error": "In our tests on over 100 crystals, our DFT code's and VASP's mean charges of an element differed by 0.01 e in the median, and by about 0.3 e at most, in perchlorates, where our DFT code's match a calculation with all the electrons."}, "notes": ["A Bader charge is not an oxidation state: in a salt it's usually smaller, and in an alloy it also counts how the atoms share the space.", "Our own script averages the atoms' charges, and gives any maximum of the density on a bond between two like atoms of a non-metal or metalloid to those atoms.", "Electrons between the atoms, as in an electride, count as an atom's unless the density has a maximum there.", "The remaining notes are on the crystal's structure and ground state.", "Without a U, r²SCAN can turn an insulating oxide or halide with moments into a metal.", "r²SCAN can give a metal moments that are too large, or that the real one lacks, and can choose the wrong order."], "caution": "The crystal's structure or ground state is in some doubt; see the notes after the results.", "values": {"mean_charges_e": {"K": 0.9, "Li": 0.92, "Zn": 1.62, "F": -0.76}, "mean_basin_volumes_Å3": {"K": 17.1, "Li": 3.0, "Zn": 7.7, "F": 13.4}}, "structure": {"cell": {"a": 5.632, "c": 6.935}, "sites": [["K", "1a", 0, 0, 0], ["K", "2d", "1/3", "2/3", 0.3461], ["Li", "1b", 0, 0, 0.5], ["Zn", "2d", "1/3", "2/3", 0.8289], ["F", "3e", 0.5, 0, 0], ["F", "6i", 0.1681, 0.8319, 0.6741]], "relaxed_in": "r²SCAN", "starting_structure": "a calculated one from the Alexandria database"}, "ground_state": {"method": "r²SCAN", "program": "our DFT code", "energy_above_hull_meV_per_atom": 0, "magnetic_order": "ferromagnetic", "kind_of_order_is_decided_in_this_method": false}, "notes_on_the_results": {"notes": ["The remaining notes are on the crystal's structure and ground state.", "The magnetic order is undecided, since the lowest states are too close to rank with confidence.", "The Zn ions lie on a symmetry axis and, by a rough count from the net moment, may have their d level partly filled, and no run started from a Jahn–Teller distortion that alternates from ion to ion. So r²SCAN could have missed a gap that needs such a distortion, or an order of the orbitals or charges.", "The ground state's Fermi level lies about 0.2 eV below a gap of about 6.2 eV, with 1 hole between them for every 15 atoms."]}, "run_times": {"this_property": ["Our DFT code, r²SCAN single point with Bader charges (15 atoms, 486 k-points, spin-polarised): 34 s on 16 vCPUs (Intel Xeon)."]}}